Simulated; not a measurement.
{"formula": "FeSb2O4", "space_group": "P4_2/mbc", "property": "relaxed structure and ground state", "method": {"name": "vdW-DF2", "program": "VASP 6.6.1", "in_general": "The crystal is relaxed with density functional theory in VASP, a plane-wave PAW code, using vdW-DF2, a nonlocal van der Waals functional, with spin. DFT starts from a learned potential's guess (PET-MAD or PET-OMat) where that lies near the starting structure, and from the starting structure too where the guess goes far. A few collinear magnetic orders are tried wherever a moment survives, and the relaxation keeps the starting symmetry unless such an order lowers it. All this is at 0 K, for perfectly ordered crystals, without zero-point energy, spin–orbit coupling or a Hubbard U. VASP gives the energies, forces and stresses, and our own optimiser moves the atoms and the cell, with the stress corrected for the finite cutoff.", "caveats": ["This functional's exchange is a GGA's, which makes a magnetic insulator's gap far too narrow, or closes it. In our test rev-vdW-DF2 gave NiCl₂ 1.0 eV, where HSE06 gave 4.2.", "The ground state's runs didn't search the filling of the open d or f shell, so a state of lower energy, perhaps with a gap, may have been missed."]}, "notes": ["This functional's exchange is a GGA's, which makes a magnetic insulator's gap far too narrow, or closes it. In our test rev-vdW-DF2 gave NiCl₂ 1.0 eV, where HSE06 gave 4.2."], "values": {"volume_Å3_per_atom": 17.29, "density_g_per_cm3": 4.99, "formation_energy_eV_per_atom": -1.4, "band_gap_eV": 0.0, "magnetic_order": "antiferromagnetic", "net_spin_moment_μB_per_formula_unit": 0.0, "largest_atomic_spin_moment_μB": 3.37}, "structure": {"cell": {"a": 8.891, "c": 6.125}, "sites": [["Fe", "4d", 0, 0.5, 0.25], ["Sb", "8h", 0.1661, 0.1758, 0], ["O", "8g", 0.1773, 0.6773, 0.25], ["O", "8h", 0.1352, 0.3983, 0]], "relaxed_in": "vdW-DF2", "starting_structure": "a measured one from the Crystallography Open Database", "before_relaxation": {"space_group": "P4_2/mbc", "cell": {"a": 8.59, "c": 5.913}, "sites": [["Fe", "4d", 0, 0.5, 0.25], ["Sb", "8h", 0.1659, 0.1764, 0], ["O", "8g", 0.1794, 0.6794, 0.25], ["O", "8h", 0.1412, 0.3982, 0]]}}, "measured": ["Measured at an unlisted temperature: a = 8.590 Å and c = 5.913 Å (Tschermaks Mineralogische und Petrographische Mitteilungen 22, 236, 1975; COD 9009583). The relaxed volume is 11.0% larger. In the measured cell, the relaxed fractional coordinates put every atom within 0.06 Å of its measured place."], "notes_on_the_results": {"notes": ["Relaxed FeSb₂O₄: space group P4_2/mbc, 28 atoms in the primitive cell, 17.29 Å³ per atom, 4.99 g/cm³", "Neighbours: Fe has 6 O (4 at 2.15 and 2 at 2.23 Å) [FeO₆ octahedron, angles 84 to 96°]. Sb has 3 O (1 at 2.00 and 2 at 2.07 Å) [SbO₃ trigonal pyramid]. O1 has 2 Sb at 2.07 Å and 1 Fe at 2.23 Å. O2 has 1 Sb at 2.00 Å and 2 Fe at 2.15 Å. The shortest Fe–Fe distance is 3.06 Å, Fe–Sb 3.58 Å and Sb–Sb 3.65 Å.", "Formation energy: −1.400 eV per atom, from ferromagnetic bcc Fe (space group Im-3m), rhombohedral Sb (space group R-3m) and O₂ molecules.", "Magnetism: antiferromagnetic, with no net moment. Spins are parallel out to 6.12 Å, and opposed in all of the Fe–Fe pairs at 6.29 Å and in all at 6.99 Å. The spins form alternating (100) layers, 4.4 Å apart. The moments within atomic spheres, whose radii are about 0.4 of each atom's shortest bond and so grow with it, are Fe ±3.37, O2 ±0.09 μB.", "This is the lowest state found from 11 collinear starts. On the structure relaxed from parallel spins, rougher runs with fewer k-points give the states these energies in meV per Fe, by the share of Fe–Fe pairs that are opposed: this order (none at 3.06 Å and all at 6.29 Å), −13.6; none at 3.06 Å and half at 6.29 Å, −5.3; parallel, 0; all at 3.06 Å and none at 6.29 Å, +4.5. With the full k-points, and relaxed only where that promised a gain, this state lies 12.6 meV per Fe below parallel spins. Relaxing this order promised next to no gain, so its structure is the one to which the parallel start relaxed. The list leaves out further states, from +7.1 up.", "Band gap (vdW-DF2): none, or under 0.05 eV, as the valence and conduction bands touch or nearly do. The density of states at the Fermi level, averaged over about 0.1 eV, is 0.51 per eV per atom."]}, "run_times": {"this_calculation": ["The learned potential PET-OMat, first guess at the structure, which DFT may not use (28 atoms): 13 s on 4 vCPUs (AMD EPYC).", "VASP, vdW-DF2 single point, 17 runs: from 3.3 min (28 atoms, 45 k-points, spin-polarised, light settings) to 9.2 h (56 atoms, 32 k-points, spin-polarised, light settings) on 32 vCPUs, summing to 22 h.", "The learned potential PET-OMat, finite-difference Hessian to precondition DFT's relaxation (28 atoms): 8 s on 4 vCPUs (Intel Xeon).", "VASP, vdW-DF2 relaxation (28 atoms, 54 k-points, spin-polarised, 4 steps): 44 min on 32 vCPUs (Intel Xeon).", "VASP, vdW-DF2 single point with band energies (28 atoms, 175 k-points, bands at 81 k-points, spin-polarised): 63 min on 32 vCPUs (AMD EPYC).", "Together these used 766 vCPU-hours."]}}